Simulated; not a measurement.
{"formula": "LaTa7O19", "space_group": "P-6c2", "property": "Bader charges", "method": {"name": "r²SCAN, with Bader's analysis of the density", "program": "our DFT code", "known_error": "In our tests on over 100 crystals, our DFT code's and VASP's mean charges of an element differed by 0.01 e in the median, and by about 0.3 e at most, in perchlorates, where our DFT code's match a calculation with all the electrons."}, "notes": ["Sites are numbered by element in the order of the structure's list, and are given only where an element's atoms differ by 0.05 e or more.", "A Bader charge is not an oxidation state: in a salt it's usually smaller, and in an alloy it also counts how the atoms share the space.", "Our own script averages the atoms' charges, and gives any maximum of the density on a bond between two like atoms of a non-metal or metalloid to those atoms.", "The values leave out spin–orbit coupling.", "The remaining notes are on the crystal's structure and ground state.", "In a wide-gap oxide of Ti, V, Nb, Ta, Mo or W, the gap in r²SCAN is typically 0 to 15% below the measured edge of absorption, by our tests.", "With spin–orbit coupling a gap in r²SCAN is usually too narrow, so it needn't be nearer the real one than the gap without."], "caution": "The crystal's structure or ground state is in some doubt; see the notes after the results.", "structure": {"cell": {"a": 6.243, "c": 20.03}, "sites": [["La", "2a", 0, 0, 0], ["Ta", "2c", "1/3", "2/3", 0], ["Ta", "12l", 0.0265, 0.3351, 0.1563], ["O", "4g", 0, 0, 0.1327], ["O", "4h", "1/3", "2/3", 0.1681], ["O", "6k", 0.0425, 0.2905, 0.25], ["O", "12l", 0.0977, 0.3888, 0.0575], ["O", "12l", 0.4206, 0.0877, 0.6538]], "relaxed_in": "r²SCAN", "starting_structure": "a calculated one from the Materials Project"}, "values": {"mean_charges_e": {"La": 2.25, "Ta": 3.07, "O": -1.25}, "charges_of_unlike_sites_e": {"O1": -1.3, "O2": -1.25, "O3": -1.18, "O4": -1.29, "O5": -1.23}, "mean_basin_volumes_Å3": {"La": 18.8, "Ta": 8.9, "O": 13.2}}, "ground_state": {"method": "r²SCAN", "program": "our DFT code", "energy_above_hull_meV_per_atom": 0, "magnetic_order": "none"}, "notes_on_the_results": {"notes": ["The remaining notes are on the crystal's structure and ground state.", "The ground state's band edges weren't searched for again with spin–orbit coupling, so its gap with that may be too wide."]}, "run_times": {"this_property": ["Our DFT code, r²SCAN single point with Bader charges (54 atoms, 72 k-points): 42 s on 16 vCPUs (Intel Xeon)."]}}